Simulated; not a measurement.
{"formula": "Ba5Ag4In", "space_group": "P4/mmm", "property": "plasma frequency and Fermi velocity", "method": {"name": "r²SCAN", "program": "The DFT code and BoltzTraP2 26.3.1", "known_error": "In our tests on 28 metals, its plasma frequencies missed the measured ones by 13% in the median and were mostly too high, most of all in the magnets Fe and FeSn, at 1.7 and 2.6 times the measured."}, "notes": ["BoltzTraP2 interpolated the bands from 1020 irreducible k-points. The sums over the Fermi surface are at 300 K, without spin–orbit coupling. The plasma frequency is Drude's, unscreened. All electrons are taken to have one mean free path λ, which isn't calculated. Correlations that make electrons heavier are left out."], "values": {"plasma_frequency_eV": 3.47, "rms_fermi_velocity_1e5_m_per_s": 4.38, "resistivity_times_mean_free_path_1e-16_ohm_m2": 19.5, "lowest_plasma_frequency_eV": 2.65, "highest_plasma_frequency_eV": 3.81, "resistivity_times_mean_free_path_along_best_axis_1e-16_ohm_m2": 16.0, "resistivity_times_mean_free_path_along_worst_axis_1e-16_ohm_m2": 34.2}, "structure": {"cell": {"a": 4.098, "c": 20.78}, "sites": [["Ba", "1a", 0, 0, 0], ["Ba", "2g", 0, 0, 0.1953], ["Ba", "2g", 0, 0, 0.3929], ["Ag", "2h", 0.5, 0.5, 0.0975], ["Ag", "2h", 0.5, 0.5, 0.2922], ["In", "1d", 0.5, 0.5, 0.5]], "relaxed_in": "r²SCAN", "starting_structure": "a calculated one from the Alexandria database"}, "ground_state": {"method": "r²SCAN", "program": "dft", "energy_above_hull_meV_per_atom": 42, "magnetic_order": "none"}, "notes_on_the_results": {"notes": ["The plasma frequency is 3.81 eV in the ab plane and 2.65 along c, with a root mean square of 3.47. On their own k-mesh, these sums have 0.84 states per eV and atom at the Fermi level.", "The resistivity times λ is 16.0 × 10⁻¹⁶ Ω m² in the ab plane and 34.2 along c, with a harmonic mean of 19.5."]}, "run_times": {"this_property": ["r²SCAN single point with band energies (10 atoms, 128 k-points, bands at 40 k-points): 31 s on 4 vCPUs (AMD EPYC).", "r²SCAN single point with band energies, 8 runs (10 atoms, 128 k-points): from 9 s (bands at 77 k-points) to 38 s (bands at 1,020 k-points) on 16 vCPUs (AMD EPYC), summing to 3.0 min.", "BoltzTraP2, band interpolation and Boltzmann transport, 5 runs (10 atoms, 9 bands): from 9 s (77 irreducible k-points) to 14 s (1,020 irreducible k-points) on 4 vCPUs (AMD EPYC), summing to 55 s.", "Together these used 53 vCPU-minutes."]}}